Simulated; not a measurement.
{"formula": "C4H15NO12Si5", "space_group": "P2_1", "property": "Bader charges", "method": {"name": "r²SCAN+rVV10, with Bader's analysis of the density", "program": "our DFT code", "known_error": "In our tests on over 100 crystals, our DFT code's and VASP's mean charges of an element differed by 0.01 e in the median, and by about 0.3 e at most, in perchlorates, where our DFT code's match a calculation with all the electrons."}, "notes": ["Sites are numbered by element in the order of the structure's list, and are given only where an element's atoms differ by 0.05 e or more.", "A Bader charge is not an oxidation state: in a salt it's usually smaller, and in an alloy it also counts how the atoms share the space.", "Our own script averages the atoms' charges, and gives any maximum of the density on a bond between two like atoms of a non-metal or metalloid to those atoms.", "The remaining notes are on the crystal's structure and ground state.", "The gap in r²SCAN+rVV10 is typically 20 to 30% too narrow, by our tests."], "caution": "The crystal's structure or ground state is in some doubt; see the notes after the results.", "values": {"mean_charges_e": {"N": -1.06, "H": 0.2, "Si": 3.35, "C": 0.24, "O": -1.64}, "charges_of_unlike_sites_e": {"H1": 0.06, "H2": 0.13, "H3": 0.09, "H4": 0.1, "H5": 0.09, "H6": 0.66, "H7": 0.08, "H8": 0.66, "H9": 0.67, "H10": 0.09, "H11": 0.07, "H12": 0.08, "H13": 0.09, "H14": 0.07, "H15": 0.07, "O1": -1.53, "O2": -1.69, "O3": -1.69, "O4": -1.69, "O5": -1.52, "O6": -1.53, "O7": -1.56, "O8": -1.69, "O9": -1.69, "O10": -1.7, "O11": -1.7, "O12": -1.69}, "mean_basin_volumes_Å3": {"N": 7.3, "H": 5.0, "Si": 2.7, "C": 9.0, "O": 17.9}}, "structure": {"cell": {"a": 8.563, "b": 9.174, "c": 8.865, "beta": 93.79}, "sites": [["N", "2a", 0.2411, -0.0086, 0.2279], ["H", "2a", -0.0041, 0.9689, 0.2145], ["H", "2a", 0.0735, 1.0465, 0.0514], ["H", "2a", 0.1406, 0.145, 0.3701], ["H", "2a", 0.0947, 0.8548, 0.0884], ["H", "2a", 0.2206, 0.2186, 0.205], ["H", "2a", 0.166, 0.5172, 0.1448], ["H", "2a", 0.1635, 0.8826, 0.4181], ["H", "2a", 0.2767, 0.3483, 0.9796], ["H", "2a", 0.2837, 0.6018, 0.9614], ["H", "2a", 0.3546, 0.0687, 0.0414], ["H", "2a", 0.3482, 0.159, 0.3611], ["H", "2a", 0.2683, 0.7727, 0.2934], ["H", "2a", 0.373, 0.8763, 0.0745], ["H", "2a", 0.372, -0.1007, 0.4153], ["H", "2a", 0.4821, 0.0017, 0.1939], ["Si", "2a", 0.0278, 1.0074, 0.6791], ["Si", "2a", 0.2667, 0.7601, 0.7464], ["Si", "2a", 0.2695, 0.5031, 0.5288], ["Si", "2a", 0.2888, 0.2319, 0.7511], ["Si", "2a", 0.456, 0.4948, 0.2281], ["C", "2a", 0.09, 0.9632, 0.1382], ["C", "2a", 0.2372, 0.1399, 0.2966], ["C", "2a", 0.2631, 0.8784, 0.3483], ["C", "2a", 0.3731, -0.0162, 0.1263], ["O", "2a", 0.0638, 0.5551, 0.1782], ["O", "2a", 0.0845, 0.5031, 0.477], ["O", "2a", 0.1087, 0.8478, 0.6912], ["O", "2a", 0.1637, 0.1273, 0.6585], ["O", "2a", 0.2301, 0.2672, 0.9156], ["O", "2a", 0.2246, 0.6716, 0.893], ["O", "2a", 0.3314, 0.4819, 0.0881], ["O", "2a", 0.3165, 0.6575, 0.607], ["O", "2a", 0.3078, 0.378, 0.6524], ["O", "2a", 0.3742, 0.4744, 0.3882], ["O", "2a", 0.4098, 0.8714, 0.7789], ["O", "2a", 0.4589, 0.1538, 0.7636]], "relaxed_in": "r²SCAN+rVV10", "starting_structure": "a calculated one from the Open Quantum Materials Database"}, "ground_state": {"method": "r²SCAN+rVV10", "program": "our DFT code", "energy_above_hull_meV_per_atom": 57, "magnetic_order": "none"}, "notes_on_the_results": {"notes": ["The remaining notes are on the crystal's structure and ground state.", "The crystal's relaxation moved far from the starting structure."]}, "run_times": {"this_property": ["Our DFT code, r²SCAN+rVV10 single point with Bader charges (74 atoms, 60 k-points): 61 s on 16 vCPUs (AMD EPYC)."]}}